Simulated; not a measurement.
{"formula": "Pr3Sn5", "space_group": "Cmcm", "property": "core-level shift in X-ray photoemission", "of": {"line": "Pr 3d", "reference": "fcc praseodymium, in space group 225"}, "method": {"name": "r²SCAN without spin–orbit coupling, with a core electron lifted to the Fermi level on one atom in a supercell of 48 atoms, and the valence electrons relaxed (ΔSCF). Our own script subtracts the reference crystal's result", "program": "VASP 6.6.1", "known_error": "We have set no line of Pr against a measurement, and it may miss by more than other elements' did. In our tests on 43 lines of metals it missed the measured shifts by 0.3 eV on average, and Pd's and Pt's in intermetallics were about 0.6 too high."}, "notes": ["The 4f shell of Pr is frozen as in the trivalent ion, so it neither screens a hole nor couples to it. A real line is a multiplet, and lies several eV away if the ion has another valence.", "The sites of Pr are numbered as the structure lists them, and a value without a site is the mean over its atoms.", "A positive shift is a higher binding energy than the reference's. The initial-state part is from the level's depth in the ground state, and the screening part is positive where the hole is screened less well than in the reference. Satellites, vibrations and surfaces are left out.", "The level's depth is from the crystal's own cell, and the screening part from two runs of the supercell with the same settings, with the hole and without. There the hole's atom is a species of its own, and the others may have softer PAW files.", "The reference was calculated at its structure as relaxed in r²SCAN.", "The remaining notes are on the crystal's structure and ground state.", "A real form can lie above another if it is made at high pressure or temperature. DFT can also misrank two forms, as r²SCAN puts rutile above anatase, and hcp Co above bcc.", "Pr is calculated as trivalent, with its 4f electrons held in the core, so their moment and levels are left out. Its PAW file is pslibrary's, regenerated with an added f projector that was set by agreement with VASP.", "The ground state's values with spin–orbit coupling are our DFT code's without it, plus the changes that VASP finds in r²SCAN, since our DFT code can't add it with our PAW files that hold 4f electrons in the core."], "caution": "The crystal's structure or ground state is in some doubt; see the notes after the results.", "values": {"binding_energy_shift_eV": 0.75, "initial_state_part_eV": 0.53, "screening_part_eV": 0.22, "binding_energy_shift_by_site_eV": {"Pr1": 0.5, "Pr2": 0.87}, "initial_state_part_by_site_eV": {"Pr1": 0.25, "Pr2": 0.68}, "screening_part_by_site_eV": {"Pr1": 0.26, "Pr2": 0.2}, "counted_from": "the Fermi level", "reference_counted_from": "the Fermi level"}, "structure": {"cell": {"a": 10.327, "b": 8.25, "c": 10.68}, "sites": [["Pr", "4c", 0, 0.1384, 0.25], ["Pr", "8e", 0.3003, 0, 0], ["Sn", "4c", 0, 0.5277, 0.25], ["Sn", "8f", 0, 0.1765, 0.5486], ["Sn", "8g", 0.2101, 0.7849, 0.25]], "relaxed_in": "r²SCAN", "starting_structure": "a calculated one from the Materials Project"}, "ground_state": {"method": "r²SCAN", "program": "our DFT code", "energy_above_hull_meV_per_atom": 24, "magnetic_order_without_4f_moments": "none"}, "notes_on_the_results": {"notes": ["Only the shift is given, since we have no measured line of the reference to set a scale.", "The remaining notes are on the crystal's structure and ground state.", "The crystal lies 24 meV per atom above another structure of this formula, one built by analogy with a form of Pr₃Ge₅, in space group Fdd2."]}, "run_times": {"this_property": ["VASP, r²SCAN ground state with its core levels, 2 runs: 20 s (1 atom, 18×18×18 k-mesh) and 6.1 min (16 atoms, 192 k-points) on 16 vCPUs (Intel Xeon).", "VASP, r²SCAN ΔSCF core-level binding energy from a ground state and a core-hole run, 3 runs (3×3×3 k-mesh): from 2.3 min (27 atoms) to 15 min (48 atoms) on 16 vCPUs (AMD EPYC), summing to 31 min.", "Together these used 10 vCPU-hours.", "Its runs, timed or not, include those on its reference."]}}